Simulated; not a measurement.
{"formula": "C18H16MnN5O4", "space_group": "P-1", "property": "magnetic ordering temperature, exchange couplings and magnons", "method": {"name": "r²SCAN+rVV10 fit to collinear orders' energies, with a classical Monte Carlo", "program": "The DFT code and UppASD 6.0.2", "known_error": "On insulators in our tests, it came within a quarter of the measured ordering temperature for 8 of 17, and was mostly too high."}, "notes": ["The couplings are from the energies of collinear orders, with the relaxed crystal held. 14 runs were made, in cells of up to 88 atoms. The k-meshes have 12 to 16 points.", "The Curie–Weiss temperature is much rougher than an ordering temperature, and can have the wrong sign where couplings compete.", "A coupling's neighbours are the number of such pairs that an atom of its first site has, on average.", "With the same couplings, quantum spins S would have mean-field and Curie–Weiss temperatures (S + 1)/S times as large as these classical ones.", "For Cr, Mn, Fe and Ni, r²SCAN's couplings are about 1.2 to 2.2 times too strong (judging by Alaei et al., arXiv:2504.15764). Classical spins order too low, which partly hides that in the temperature.", "The remaining notes are on the crystal's structure and ground state.", "r²SCAN makes azides too stable beside N₂. So an azide can seem stable though the real one would release energy by giving off N₂.", "Without a U, the gap in r²SCAN+rVV10 of a compound with moments on an open d shell can be several times too narrow.", "r²SCAN+rVV10 can choose the wrong magnetic order, or give one to a crystal that really has none."], "caution": "Some of these results are doubtful; see the notes after them.", "values": {"neel_temperature_K": null, "mean_field_temperature_K": 85, "curie_weiss_temperature_K": -85, "model_keeps_the_order": true, "magnon_bandwidth_meV": 11, "fastest_magnon_speed_km_per_s": 11, "mean_spins_with_what_they_induce_μB": {"Mn": 4.0}, "chief_couplings": [{"pair": "Mn–Mn", "distance_Å": 6.23, "neighbours": 2, "spins": "opposed", "J_meV": -0.09}, {"pair": "Mn–Mn", "distance_Å": 6.45, "neighbours": 2, "spins": "opposed", "J_meV": -10.9}, {"pair": "Mn–Mn", "distance_Å": 6.58, "neighbours": 2, "spins": "parallel", "J_meV": -0.03}]}, "structure": {"cell": {"a": 6.226, "b": 6.582, "c": 11.727, "alpha": 79.23, "beta": 82.77, "gamma": 60.38}, "sites": [["Mn", "1a", 0, 0, 0], ["C", "2i", 0.018, 0.9569, 0.7533], ["C", "2i", 0.1428, 0.0946, 0.7168], ["C", "2i", 0.1814, 0.158, 0.5979], ["C", "2i", 0.1542, 0.2525, 0.1407], ["C", "2i", 0.1719, 0.2484, 0.2702], ["C", "2i", 0.2376, 0.1567, 0.801], ["C", "2i", 0.3122, 0.2789, 0.5611], ["C", "2i", 0.3731, 0.2776, 0.761], ["C", "2i", 0.4093, 0.3366, 0.6436], ["O", "2i", 0.0394, 0.1233, 0.3283], ["O", "2i", 0.2124, 0.1025, 0.9133], ["N", "1e", 0.5, 0.5, 0], ["N", "2i", 0.0421, 0.1018, 0.1408], ["N", "2i", 0.3266, 0.6272, 0.0529], ["H", "2i", 0.0358, 0.4293, 0.0964], ["H", "2i", 0.1077, 0.1093, 0.5351], ["H", "2i", 0.0795, 0.4223, 0.2972], ["H", "2i", 0.3409, 0.3257, 0.4692], ["H", "2i", 0.3333, 0.1805, 0.0942], ["H", "2i", 0.36, 0.1476, 0.3002], ["H", "2i", 0.4513, 0.319, 0.8252], ["H", "2i", 0.5155, 0.4285, 0.6155]], "relaxed_in": "r²SCAN+rVV10", "starting_structure": "a measured one from the Crystallography Open Database"}, "ground_state": {"method": "r²SCAN+rVV10", "program": "dft", "energy_above_hull_meV_per_atom": 254, "magnetic_order": "antiferromagnetic"}, "notes_on_the_results": {"notes": ["They are fitted to E = −Σ J e·e over pairs of unit vectors, so a positive J favours parallel spins. There are 4 couplings, out to 11.7 Å, which take in those of longer bonds. Of the couplings, 1 is too small to tell from none, and taken as none. The fit misses the energies by 0.01 meV per spin, where those energies span 22 meV per spin.", "All of one atom's couplings add up to: Mn +22.0 meV. In such a sum each counts as positive where it favours this order. In the model, parallel spins lie 22 meV per spin above this order, with the structure held.", "In the model this order is stable against every small turn, so no spiral, canting or other order lies lower.", "In a classical Monte Carlo (UppASD) it orders at 6.7 K, against 85 K in mean field. Its couplings of over a twentieth of the strongest join the spins only into chains. The Monte Carlo's figure then rests on what little holds the order together, and on the shape of the sample that was simulated, so it isn't given as a value. Whether and where the real crystal orders would also depend on quantum fluctuations and on the anisotropy, which is left out.", "The magnons are from linear spin-wave theory without anisotropy. The long waves' speed in the slowest direction couldn't be settled.", "The remaining notes are on the crystal's structure and ground state.", "Its volume ends 6% smaller than in the measured structure from which it began. The calculation leaves out thermal and zero-point expansion."]}, "run_times": {"this_property": ["r²SCAN+rVV10 single point, 14 runs (88 atoms, spin-polarised): from 16 s (12 k-points) to 26 s (16 k-points) on 16 vCPUs (AMD EPYC), summing to 4.6 min.", "UppASD, classical Heisenberg Monte Carlo temperature scan with the model's ground state and spin waves (2 spins and 6 couplings per cell, supercells of some thousands of spins): 40 s on 16 vCPUs (AMD EPYC).", "Together these used 85 vCPU-minutes."]}}